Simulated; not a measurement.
{"formula": "HfAu2Zn", "space_group": "Fm-3m", "property": "plasma frequency and Fermi velocity", "method": {"name": "r²SCAN", "program": "The DFT code and BoltzTraP2 26.3.1", "known_error": "In our tests on 28 metals, its plasma frequencies missed the measured ones by 13% in the median and were mostly too high, most of all in the magnets Fe and FeSn, at 1.7 and 2.6 times the measured."}, "notes": ["BoltzTraP2 interpolated the bands from 256 irreducible k-points. The sums over the Fermi surface are at 300 K, without spin–orbit coupling. The plasma frequency is Drude's, unscreened. All electrons are taken to have one mean free path λ, which isn't calculated. Correlations that make electrons heavier are left out."], "structure": {"cell": {"a": 6.538}, "sites": [["Hf", "4a", 0, 0, 0], ["Au", "8c", 0.25, 0.25, 0.25], ["Zn", "4b", 0.5, 0.5, 0.5]], "relaxed_in": "r²SCAN", "starting_structure": "a calculated one from the Materials Project"}, "values": {"plasma_frequency_eV": 6.19, "rms_fermi_velocity_1e5_m_per_s": 8.29, "resistivity_times_mean_free_path_1e-16_ohm_m2": 11.1}, "ground_state": {"method": "r²SCAN", "program": "dft", "energy_above_hull_meV_per_atom": 10, "magnetic_order": "none"}, "notes_on_the_results": {"notes": ["On their own k-mesh, these sums have 0.37 states per eV and atom at the Fermi level."]}, "run_times": {"this_property": ["r²SCAN single point with band energies, 5 runs (4 atoms, 9×9×9 k-mesh): from 7 s (bands at 45 k-points) to 15 s (bands at 320 k-points) on 4 vCPUs (AMD EPYC), summing to 52 s.", "BoltzTraP2, band interpolation and Boltzmann transport, 3 runs (4 atoms, 3 bands): from 8 s (45 irreducible k-points) to 10 s (104 irreducible k-points) on 4 vCPUs (AMD EPYC), summing to 27 s.", "Together these used 5.3 vCPU-minutes."]}}